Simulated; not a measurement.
{"formula": "C3HO6Tb", "space_group": "Pnma", "property": "band gap", "method": {"name": "HSE06, without phonons or spin–orbit coupling", "program": "our DFT code", "known_error": "In our tests on crystals other than halides to which it gave 4 to 6 eV, HSE06 missed 14 measured band gaps by 0.4 eV on average, nearly always too narrow, and 28 edges of absorption by as much, either way."}, "notes": ["Real 4f levels can lie within the gap, and absorb light below it.", "Coordinates of k are in the reciprocal axes of the conventional cell.", "The remaining notes are on the crystal's structure and ground state.", "Tb is calculated as trivalent, with its 4f electrons held in the core, so their moment and levels are left out. Its PAW file is pslibrary's, regenerated with an added f projector that was set by agreement with VASP."], "structure": {"cell": {"a": 6.984, "b": 10.495, "c": 6.546}, "sites": [["Tb", "4c", 0.2017, 0.25, 0.1334], ["H", "4c", 0.2837, 0.25, 0.6192], ["C", "4c", 0.1281, 0.25, 0.6297], ["C", "8d", 0.0958, 0.5211, 0.9516], ["O", "4c", 0.0348, 0.25, 0.4629], ["O", "4c", 0.0543, 0.25, 0.8029], ["O", "8d", 0.0877, 0.6238, 0.8506], ["O", "8d", 0.24, 0.0456, 0.9794]], "relaxed_in": "r²SCAN+rVV10", "starting_structure": "a measured one from the Crystallography Open Database"}, "values": {"band_gap_eV": 4.99, "gap_type": "indirect", "valence_top_at": "zone-boundary point k = (0, 0.5, 0.5)", "conduction_bottom_at": "Γ", "least_direct_gap_eV": 5.04, "least_direct_gap_at": "Γ"}, "ground_state": {"method": "r²SCAN+rVV10", "program": "our DFT code", "energy_above_hull_meV_per_atom": 73, "band_gap_eV": 3.67, "magnetic_order_without_4f_moments": "none"}, "notes_on_the_results": {"notes": ["The remaining notes are on the crystal's structure and ground state.", "Tb's filled 4f level can really lie above the anions' bands, and narrow the gap greatly. Tb₂O₃'s measured optical gap is 3.8 eV (quoted by Gillen et al., arXiv:1208.0503), while in our test HSE06 gave 5.1 with Tb's 4f shell frozen."]}, "run_times": {"this_property": ["Our DFT code, HSE06 single point with band energies (44 atoms, 18 k-points, bands at 6 k-points): 5.5 min on 16 vCPUs (AMD EPYC)."]}}